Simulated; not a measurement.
{"fragment": "CH2NCCH", "formula": "C3H3N", "face": "Ru(10-11)", "about": "Part of a network of reactions for the thermal atomic layer deposition of Ru on itself. The slab was cut from the crystal at rev-vdW-DF2's lattice (a = 2.711, c = 4.276 Å), and is 6.5 Å thick, with its lowest 50% of atoms held. In rev-vdW-DF2 its surface energy is 10% above that of the lowest face that was tried, (0001). In rev-vdW-DF2's tests of this slab with Cl, CO and an adatom, a finer k-mesh than the energies' moved an energy of adsorption by up to 0.02 eV (1.0%), a wider cell (where the site was the same) by 0.008 eV (0.4%), and more held layers by 0.09 eV (4.8%), where the percentages are of those energies' mean size.", "method": "Plane-wave PAW DFT. rev-vdW-DF2 made the structures and vibrations, from starts that learned potentials proposed, and r²SCAN+rVV10, optB88-vdW and RPBE are single points on those structures. optB88-vdW is close kin to rev-vdW-DF2, so their agreement shows little, and RPBE has no dispersion, so it binds large fragments too weakly. A star marks what is adsorbed. Each fragment is alone in its cell on a clean face, where a film that grows is crowded and rough. Energies are electronic, with no zero-point energy unless they say so. The slab is Ru56, with its lowest 28 atoms held, in a cell of 0.93 nm² by 22.5 Å, with a dipole correction. Its k-mesh is 2×2 shifted for structures and 3×3 for energies, which are extrapolated from a Gaussian smearing of 0.2 eV. Each energy had a search for lower electronic states. rev-vdW-DF2's also tested for a magnet, and the other methods have spin only where it found one. Free molecules and solids were relaxed in rev-vdW-DF2 too, in cells and meshes of their own, and each method has one cutoff for them and the slab. Atoms count as bonded within 1.22 times the sum of their covalent radii plus 0.1 Å, and hollows of different stacking aren't told apart. Wavenumbers are with the slab held still, so by the reduced mass the stretch of a bond to one of its atoms is too low, by up to about half where that atom is much the lighter.", "search": "The learned potential PET-MAD relaxed 112 starts, which were made by docking it at random sites. It then tried 64 changes to the lowest. Another learned potential relaxed 144 more starts. DFT relaxed 3 of the proposed structures.", "known_errors": ["Against 9 binding energies of H, O and small molecules on Ru, Rh and Ir, derived from measurements, the mean absolute error was 0.33 eV (29% of the mean size) in rev-vdW-DF2, 0.49 (43%) in r²SCAN+rVV10, 0.33 (29%) in optB88-vdW and 0.29 (25%) in RPBE. In rev-vdW-DF2, all of them were too strong. RPBE's error is mostly that of NH₃ and two alkanes, which it binds too weakly or not at all. In rev-vdW-DF2, 7 differences between them of over 0.2 eV (0.61 on average) were 25% off, and 100% had the right sign. So rev-vdW-DF2 missed our pass mark (0.2 eV and 25%, with differences under 50% off and 85% right in sign). Trends between faces are barely tested. No measured case had a halogen, a precursor or a large ligand, or was on Mo or a compound.", "A random 75 early fragments were searched again, about three times as hard and from another seed. In rev-vdW-DF2 that found a state over 0.1 eV lower (3% of a mean formation energy) in 6 of them, by at most 0.8 eV. The larger ones among them had had about 50 to 65 starts on PET-MAD, where later ones have 112."], "adsorption_energy_eV": {"reaction": "CH2NCCH(g) → CH2NCCH*", "rev-vdW-DF2": -4.61, "r²SCAN+rVV10": -5.02, "optB88-vdW": -4.37, "RPBE": -3.24, "range": "1.78 eV, 41% of their mean size (0.65 eV without RPBE)", "signs": "agree"}, "formation_energy_eV": {"reaction": "3 CH4(g) + NH3(g) → CH2NCCH* + 6 H2(g)", "rev-vdW-DF2": 2.64, "r²SCAN+rVV10": 3.0, "optB88-vdW": 2.75, "RPBE": 4.23, "range": "1.59 eV, 50% of their mean size (0.36 eV without RPBE)", "signs": "agree"}, "desorption": {"about": "Whole, by detailed balance with an ideal gas, assuming that every collision sticks with no barrier, on 15 sites a nm². It may react sooner. The adsorbate's atoms vibrate harmonically on a rigid slab, with imaginary modes and those under 50 cm⁻¹ raised to that, which understates the entropy of what is loosely bound.", "°C": [200, 300, 400], "rev-vdW-DF2_zero_point_change_on_adsorbing_eV": 0.05, "free_energy_of_adsorption_at_10_Pa_eV": {"rev-vdW-DF2": [-3.13, -2.83, -2.52], "r²SCAN+rVV10": [-3.55, -3.24, -2.94], "optB88-vdW": [-2.89, -2.59, -2.28], "RPBE": [-1.76, -1.46, -1.15]}, "log10_rate_constant_per_s": {"rev-vdW-DF2": [-29.3, -20.8, -14.9], "r²SCAN+rVV10": [-33.7, -24.5, -18.0], "optB88-vdW": [-26.8, -18.7, -13.1], "RPBE": [-14.7, -8.8, -4.7], "range": [19.0, 15.7, 13.3], "range_without_RPBE": [6.9, 5.8, 4.9]}}, "in_rev-vdW-DF2": {"bonded": "C to 2 Ru (×2); N to 2 Ru; C to 1 Ru", "bonds_to_the_slab_Å": {"C1–Ru(s)": [2.13, 2.14], "C3–Ru(s)": [2.01, 2.15], "N4–Ru(s)": [2.11, 2.13], "C5–Ru(s)": [2.16]}, "own_bonds_Å": {"C1–H2": 1.1, "C1–C3": 1.42, "C3–N4": 1.4, "N4–C5": 1.4, "C5–H6": 1.09, "C5–H7": 1.09}, "bader_charge_e": -0.85, "bader_charges_e": {"C1": -0.3, "H2": 0.07, "C3": 0.1, "N4": -1.07, "C5": 0.24, "H6": 0.05, "H7": 0.06}, "work_function_eV": {"clean": 5.2, "with_it": 4.64}, "d_band_centre_of_the_bonded_atoms_when_clean_eV": -1.38, "largest_move_of_a_slab_atom_Å": 0.13, "wavenumbers_cm-1": "174 210 270 314 375 395 464 501 645 672 701 840 872 999 1117 1142 1303 1415 3006 3008 3116", "poses_and_their_eV_above_it_on_the_structures_mesh": [["C to 2 Ru (×2); N to 2 Ru; C to 1 Ru", 0.0], ["C to 2 Ru (×2); N to 2 Ru; C to 1 Ru", 0.02], ["C to 2 Ru (×2); N to 1 Ru; C to 1 Ru", 0.45]], "structure_Å": "C1 0.00 0.00 1.54; H2 0.23 0.48 2.50; C3 -1.22 -0.62 1.18; N4 -2.59 -0.59 1.48; C5 -3.23 0.42 2.22; H6 -2.59 1.10 2.78; H7 -4.17 0.12 2.68; Ru(s) -0.68 0.85 -0.30; Ru(s) 1.50 -0.54 0.13; Ru(s) -0.73 -1.93 -0.27; Ru(s) -3.34 0.86 0.11; Ru(s) -3.39 -1.96 0.10"}, "run_times": ["a search for a fragment's poses with the learned potential PET-MAD (63 atoms): 257 s on 16 vCPUs (AMD EPYC).", "relaxations with a learned potential, and not DFT (63 atoms): 15 s on one shared H100.", "rev-vdW-DF2 relaxation of a slab, 4 runs (56 to 63 atoms): 27 to 187 s each on 16 vCPUs (AMD EPYC, Intel Xeon).", "rev-vdW-DF2 single point on a slab, with a search for lower electronic states, 3 runs (56 to 63 atoms): 19 to 819 s each on 16 vCPUs (AMD EPYC, Intel Xeon).", "r²SCAN+rVV10 single point on a slab, with a search for lower electronic states, 2 runs (56 to 63 atoms): 134 to 345 s each on 16 vCPUs (AMD EPYC, Intel Xeon).", "optB88-vdW single point on a slab, with a search for lower electronic states, 2 runs (56 to 63 atoms): 38 to 45 s each on 16 vCPUs (AMD EPYC).", "RPBE single point on a slab, with a search for lower electronic states, 2 runs (56 to 63 atoms): 55 to 65 s each on 16 vCPUs (Intel Xeon).", "rev-vdW-DF2 force constants of an adsorbate by finite differences in the DFT code, 2 runs (63 atoms): 179 to 370 s each on 16 vCPUs (AMD EPYC, Intel Xeon)."]}